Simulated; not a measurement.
{"formula": "Ag2PbMnBr8", "space_group": "P2/m", "property": "electric field gradients and quadrupole couplings", "method": {"name": "r²SCAN+U+rVV10 (U = 1.7 eV on Mn)", "program": "dft", "known_error": "In our tests on 74 crystals, none a known magnet or with a U, 83 quadrupole couplings lay typically 10% from the measured ones, but small ones can be far off, and in four salts with nearly degenerate d orbitals Fe's Mössbauer splittings were mostly 1.6 to 3 times too large."}, "notes": ["The gradients are for atoms at rest. Vzz is the tensor's principal value of largest size. A coupling is the size of eQVzz/h, for the isotope's tabulated quadrupole moment Q (Stone, IAEA, INDC(NDS)-0833, 2021). A site's number counts its element's sites in the structure's order.", "Spin–orbit coupling is left out, which can move the gradients at and beside Pb. In our tests it moved some heavy elements' by next to nothing, and Bi's in Bi₂Se₃ by over half.", "We haven't compared a gradient at Pb with measurement, so the known error doesn't cover it.", "The gradients are those of the magnetic state, whose order, uneven filling of the orbitals or slight distortion can give a site a gradient or an asymmetry that the structure's symmetry forbids. Where it makes a site's atoms differ, the largest is given. An NQR line leaves out the hyperfine field of that order, which would split it.", "The remaining notes are on the crystal's structure and ground state.", "r²SCAN+U+rVV10 can choose the wrong magnetic order, or give one to a crystal that really has none."], "caution": "Some of these results are doubtful; see the notes after them.", "values": {"sites": {"Ag": {"Vzz_1e21_V_per_m2": -3.77, "asymmetry": 0.47}, "Pb": {"Vzz_1e21_V_per_m2": 13.4, "asymmetry": 0.57}, "Mn": {"Vzz_1e21_V_per_m2": 1.63, "asymmetry": 0.64, "isotope": "55Mn", "quadrupole_coupling_size_MHz": 13.0, "highest_NQR_line_MHz": 3.66}, "Br1": {"Vzz_1e21_V_per_m2": 9.81, "asymmetry": 0.57, "Vzz_axis": "along b", "isotope": "79Br", "quadrupole_coupling_size_MHz": 73.3, "highest_NQR_line_MHz": 38.6}, "Br2": {"Vzz_1e21_V_per_m2": -14.5, "asymmetry": 0.12, "Vzz_axis": "at 82° to its shortest bond (to Ag)", "isotope": "79Br", "quadrupole_coupling_size_MHz": 108, "highest_NQR_line_MHz": 54.2}, "Br3": {"Vzz_1e21_V_per_m2": -12.9, "asymmetry": 0.51, "Vzz_axis": "at 87° to its shortest bond (to Mn)", "isotope": "79Br", "quadrupole_coupling_size_MHz": 96.3, "highest_NQR_line_MHz": 50.2}}}, "structure": {"cell": {"a": 6.767, "b": 7.913, "c": 7.03, "beta": 114.58}, "sites": [["Ag", "2i", 0, 0.2543, 0], ["Pb", "1c", 0, 0, 0.5], ["Mn", "1f", 0, 0.5, 0.5], ["Br", "2m", 0.2522, 0, 0.2335], ["Br", "2n", 0.2335, 0.5, 0.2589], ["Br", "4o", 0.2712, 0.2739, 0.7497]], "relaxed_in": "r²SCAN+U+rVV10 (U = 1.7 eV on Mn)", "starting_structure": "a calculated one from the Alexandria database"}, "ground_state": {"method": "r²SCAN+U+rVV10", "program": "dft", "energy_above_hull_meV_per_atom": 48, "magnetic_order": "ferromagnetic"}, "notes_on_the_results": {"notes": ["By Löwdin's projections, Br1's p orbital along the axis of Vzz holds 1.75 electrons, and the two across it 1.80 each on average; Br2's p orbital along the axis of Vzz holds 1.89 electrons, and the two across it 1.76 each on average; Br3's p orbital along the axis of Vzz holds 1.90 electrons, and the two across it 1.77 each on average. These counts move charge from anions to cations, so they compare only between sites with like neighbours, and to about 0.03 electron. In our tests an imbalance of under 0.2 electron followed the gradient poorly.", "At Ag, Pb and Mn, a coarser mesh of k-points may change the gradient by up to a quarter, or by 0.04 × 10²¹ V/m² where it is small.", "The remaining notes are on the crystal's structure and ground state.", "The crystal's relaxation moved far from the starting structure.", "The electrons with a U may settle in several states, and this is the lowest that a search found in this cell.", "The crystal comes out as a metal with its U, which suits insulators: a U favours moments, and an order of charges or orbitals that would open a gap can be missed."]}, "run_times": {"this_property": ["r²SCAN+U+rVV10 single point with electric field gradients, 2 runs (12 atoms, spin-polarised): 86 s (280 k-points) and 1.9 min (560 k-points) on 16 vCPUs (Intel Xeon).", "r²SCAN+U+rVV10 single point (12 atoms, 320 k-points, spin-polarised): 2.2 min on 16 vCPUs (Intel Xeon).", "Together these used 90 vCPU-minutes."]}}